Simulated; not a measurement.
{"formula": "Nb2Rh3In2", "space_group": "R-3m", "property": "relaxed structure and formation energy", "method": {"name": "r²SCAN", "program": "dft", "known_error": "On alloys and other crystals with few anions or none in our tests, it missed measured formation enthalpies by 0.05 eV per atom and volumes by 1.5% on average. Its competing phases and elements may have used any of our builds. Put on one zero, their energies agreed within 0.13 meV per atom in nine of ten, but about one magnetic run in fifty ended in another state."}, "notes": ["A learned potential took the relaxation's first steps, and DFT finished it. No distortion of lower symmetry was looked for, except any that an order of spins or orbitals brings, so the crystal may be unstable against one.", "The hull is built from a list of measured and predicted phases of these elements, in the same method. Most of those were relaxed by a learned potential and then loosely by DFT, which in a few left the potential's cell as it was.", "In our tests the cohesive energies of 22 transition metals missed by 0.4 eV per atom on average, and a compound carries its elements' errors in proportion.", "The states at the Fermi level are averaged over about 0.1 eV.", "A label such as Rh1 counts that element's sites, in the structure's order.", "The formation energy is relative to bcc Nb, fcc Rh and tetragonal In.", "Our list of phases has no other structure of this formula, so none was compared.", "The calculation leaves out spin–orbit coupling, which is strong on Rh, and can change or remove the moments, and with them the order and any gap.", "r²SCAN can give a metal moments that are too large, or that the real one lacks, and can choose the wrong order."], "values": {"formation_energy_eV_per_atom": -0.4, "energy_above_hull_meV_per_atom": 76, "cohesive_energy_eV_per_atom": 5.25, "band_gap_eV": 0.0, "states_at_fermi_level_per_eV_per_atom": 0.32, "unenhanced_sommerfeld_coefficient_mJ_per_K2_per_mol_of_atoms": 0.76, "density_g_per_cm3": 9.52, "volume_Å3_per_atom": 18.04, "magnetic_order": "ferromagnetic", "kind_of_order_is_decided_in_this_method": true, "net_moment_μB_per_formula_unit": 1.2, "dimensions_of_bonding": 3, "is_polar": false, "nearest_neighbours_Å": {"Nb–Rh": 2.6, "Rh–In": 2.85}, "neighbours": {"Nb": "7 Rh (1 at 2.60, 3 at 2.63 and 3 at 2.79 Å), 3 In at 3.15 Å and 3 Nb at 3.33 Å", "Rh1": "6 Nb at 2.79 Å, 2 In at 2.85 Å and 6 Rh at 3.01 Å", "Rh2": "4 Nb (1 at 2.60 and 3 at 2.63 Å), 4 In (3 at 2.89 and 1 at 2.90 Å) and 3 Rh at 3.01 Å", "In": "5 Rh (1 at 2.85, 3 at 2.89 and 1 at 2.90 Å), 3 In at 3.04 Å and 3 Nb at 3.15 Å"}, "lowest_mixture_of_other_formulas": [{"formula": "Rh2NbIn", "space_group": "I4/mmm", "share_of_atoms": 0.714, "formation_energy_eV_per_atom": -0.525, "structure_is_from": "OQMD"}, {"formula": "RhIn3", "space_group": "P4_2/mnm", "share_of_atoms": 0.143, "formation_energy_eV_per_atom": -0.392, "structure_is_from": "the Materials Project"}, {"formula": "Nb3Rh", "space_group": "Pm-3n", "share_of_atoms": 0.143, "formation_energy_eV_per_atom": -0.315, "structure_is_from": "the Materials Project"}], "energy_above_that_mixture_meV_per_atom": 76}, "structure": {"cell": {"a": 4.468, "c": 21.916}, "sites": [["Nb", "6c", 0, 0, 0.3812], ["Rh", "3a", 0, 0, 0], ["Rh", "6c", 0, 0, 0.2625], ["In", "6c", 0, 0, 0.13]], "relaxed_in": "r²SCAN", "before_relaxation": {"source": "a calculated one from the Alexandria database", "space_group": "R-3m", "cell": {"a": 4.504, "c": 22.098}, "sites": [["Nb", "6c", 0, 0, 0.3813], ["Rh", "3a", 0, 0, 0], ["Rh", "6c", 0, 0, 0.2623], ["In", "6c", 0, 0, 0.1295]]}}, "run_times": {"relaxation_and_ground_state": ["The learned potential PET-MAD, first guess at the structure, which DFT may not use (7 atoms): 10 s on 4 vCPUs (AMD EPYC).", "r²SCAN single point, 5 runs: from 5 s (7 atoms, 256 k-points, light settings) to 26 s (7 atoms, 864 k-points, spin-polarised) on 4 vCPUs (Intel Xeon), summing to 65 s.", "r²SCAN single point, 6 runs (spin-polarised): from 18 s (7 atoms, 1,600 k-points) to 3.6 min (28 atoms, 400 k-points) on 16 vCPUs, summing to 5.8 min.", "r²SCAN relaxation (7 atoms, 320 k-points, spin-polarised, 6 steps): 25 s on 16 vCPUs (Intel Xeon).", "r²SCAN single point with band energies (7 atoms, 1,600 k-points, bands at 180 k-points, spin-polarised): 36 s on 16 vCPUs (Intel Xeon).", "Together these used 1.9 vCPU-hours."]}}